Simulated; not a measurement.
{"formula": "Ba3Mn2TiO9", "space_group": "P6_3/mmc", "property": "magnetocrystalline anisotropy and orbital moments", "method": {"name": "r²SCAN with spin–orbit coupling, in the projected form, by second variation", "program": "dft", "known_error": "On insulators with first-row d³ or high-spin d⁵ ions in our tests, it missed the measured anisotropy by up to 0.35 meV per magnetic atom. On eight of those in the DFT code, second variation missed by up to 0.13 meV, which was half of that crystal's measured value, and gave the wrong sign for one with a tiny anisotropy. r²SCAN has no unique form for spins that can tilt. On 60 random magnets with small cells, in the DFT code but with older PAW data and coarser k-meshes, the spin–orbit part in its multicollinear form, which we trust less, differed from the projected form's by a median of 21%, and had the other sign for 6. In the projected form, second variation came within 10% of self-consistent runs for 56 of the 58 of those that had both."}, "notes": ["These values belong to the calculated collinear order, which may well not be the real one, and another order would have others.", "The anisotropy is for 0 K, and includes the dipolar energy. We haven't tested the orbital moments against measurements.", "An element's sites are numbered as they come in the structure.", "The remaining notes are on the crystal's structure and ground state.", "In our tests on oxides, the gap in r²SCAN with a U missed measured ones by 0.5 eV on average, and was about as often too wide as too narrow.", "r²SCAN+U can choose the wrong magnetic order, or give one to a crystal that really has none."], "caution": "Some of these results are doubtful; see the notes after them.", "values": {"anisotropy_constant_MJ_per_m3": -0.14, "anisotropy_energy_meV_per_magnetic_atom": -0.084, "easy_plane_at_right_angles_to": "c", "direction_is_clear_of_the_known_error": false, "orbital_moments_μB": {"spins along c": {"Mn": -0.012}, "spins along a": {"Mn": -0.013}}}, "structure": {"cell": {"a": 5.649, "c": 13.778}, "sites": [["Ba", "2b", 0, 0, 0.25], ["Ba", "4f", "1/3", "2/3", 0.0914], ["Mn", "4f", "1/3", "2/3", 0.657], ["Ti", "2a", 0, 0, 0], ["O", "6h", 0.5214, 0.0428, 0.25], ["O", "12k", 0.1676, 0.3352, 0.5815]], "relaxed_in": "r²SCAN+U (U = 1.7 eV on Mn and 1.4 eV on Ti)", "starting_structure": "a guess, made by putting other elements into another crystal's structure, and relaxing or resizing it with learned potentials"}, "ground_state": {"method": "r²SCAN+U", "program": "dft", "energy_above_hull_meV_per_atom": 4, "magnetic_order": "antiferromagnetic"}, "notes_on_the_results": {"notes": ["In the calculated order, spins are opposed in all of the Mn–Mn pairs at 2.56 Å. The real crystal's pattern can be another.", "Spin–orbit coupling is added to the collinear state by second variation. In r²SCAN the spin moments within atomic spheres are Mn ±2.46, O2 ±0.04 μB. This calculation leaves out the U, so its moments and gap differ from the ground state's. Without spin–orbit coupling, and on a rough k-mesh, the gap is about 2.5 eV.", "The spins come out lying in the plane at right angles to c. Along c they cost 0.084 meV per magnetic atom more, so K = −0.141 MJ/m³. In our tests on insulators semilocal functionals have missed by as much as this K, so which direction is easiest is in some doubt.", "In meV per magnetic atom, the energy along a less that along c is made of −0.040 from spin–orbit coupling in second variation and −0.044 from the dipolar fields between the atoms (without a sample's shape). Half the change in each element's spin–orbit energy is Ba +0.001, Mn −0.040, Ti +0.000, O +0.000. That splits what two elements cause together equally between them, and would add up to the first part if second order were exact.", "Orbital moments are means over a site's atoms, projected on orthogonalised (Löwdin) atomic orbitals, in second variation, and positive where parallel to the atom's spin.", "The dipolar part is summed over the spin density of the run without spin–orbit coupling. It leaves out each atom's field on itself, taking an atom to be all the points that lie nearest to it. With touching spheres as the atoms, it would be −0.047 meV per magnetic atom, in place of −0.044.", "In its projected form, r²SCAN sees the spin density only along the direction that is being tested, so a tilt of the spins away from that direction has no exchange field.", "The finest k-mesh has 256 points, with a smearing of 0.05 eV. The directions are compared by their free energies at that smearing. The PAW data and the cutoff, of 594 eV, are the defaults of the DFT code."]}, "run_times": {"this_property": ["r²SCAN single point (30 atoms, 32 k-points, spin-polarised): 11 s on 8 vCPUs (Intel Xeon).", "NumPy and SciPy, dipolar sum over the spin density: 13 s on 8 vCPUs (Intel Xeon).", "r²SCAN single point with force-theorem magnetic anisotropy, continued from the converged state, 2 runs (30 atoms, 32 k-points, spin-polarised): 35 s and 95 s (256-point k-mesh for the non-self-consistent bands) on 8 vCPUs (Intel Xeon).", "Together these used 21 vCPU-minutes."]}}